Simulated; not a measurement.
{"formula": "Sr2NiTeO6", "space_group": "Fm-3m", "property": "relaxed structure and formation energy", "method": {"name": "r²SCAN+U (U = 2.4 eV on Ni)", "program": "dft", "known_error": "On oxides and halides with a U in our tests, it missed measured formation enthalpies by 0.03 eV per atom and volumes by 1% on average. Its competing phases and elements may have used any of our builds. Put on one zero, their energies agreed within 0.13 meV per atom in nine of ten, but about one magnetic run in fifty ended in another state."}, "notes": ["A learned potential took the relaxation's first steps, and DFT finished it. No distortion of lower symmetry was looked for, except any that an order of spins or orbitals brings, so the crystal may be unstable against one.", "The values with spin–orbit coupling rest on a further run, with no atom moved and the spins started along c. All the others leave it out.", "The hull is built from a list of measured and predicted phases of these elements, in the same method. Most of those were relaxed by a learned potential and then loosely by DFT, which in a few left the potential's cell as it was.", "The energies of the metals with a U, and of O₂, F₂ and Cl₂, each have a shift that is fitted to measured formation enthalpies.", "The formation energy is relative to fcc Sr (ferromagnetic in r²SCAN, unlike the real metal; the moments lower that metal by about 8 meV per Sr atom), Ni's fitted energy, trigonal Te and O₂'s fitted energy.", "Its gap is called direct or indirect in the zone of the magnetic cell, which is twice as large as the crystal's primitive cell and folds its bands.", "In our tests on oxides of divalent Mn or Ni, the gap in r²SCAN with a U was mostly too narrow, by up to 1.8 eV.", "r²SCAN+U can choose the wrong magnetic order, or give one to a crystal that really has none."], "structure": {"cell": {"a": 7.917}, "sites": [["Sr", "8c", 0.25, 0.25, 0.25], ["Ni", "4a", 0, 0, 0], ["Te", "4b", 0.5, 0.5, 0.5], ["O", "24e", 0.2583, 0, 0]], "relaxed_in": "r²SCAN+U (U = 2.4 eV on Ni)", "before_relaxation": {"source": "a calculated one from the Materials Project", "space_group": "Fm-3m", "cell": {"a": 8.006}, "sites": [["Sr", "8c", 0.25, 0.25, 0.25], ["Ni", "4a", 0, 0, 0], ["Te", "4b", 0.5, 0.5, 0.5], ["O", "24e", 0.2579, 0, 0]]}}, "values": {"formation_energy_eV_per_atom": -2.218, "energy_above_hull_meV_per_atom": 10, "band_gap_eV": 2.75, "gap_is_direct": true, "least_direct_gap_eV": 2.75, "density_g_per_cm3": 6.12, "volume_Å3_per_atom": 12.41, "magnetic_order": "antiferromagnetic", "kind_of_order_is_decided_in_this_method": true, "net_moment_μB_per_formula_unit": 0.0, "formation_energy_with_spin_orbit_eV_per_atom": -2.21, "band_gap_with_spin_orbit_eV": 2.76, "dimensions_of_bonding": 3, "is_polar": false, "nearest_neighbours_Å": {"Te–O": 1.91, "Ni–O": 2.05, "Sr–O": 2.8}, "neighbours": {"Sr": "12 O at 2.80 Å [SrO₁₂ cuboctahedron]", "Ni": "6 O at 2.05 Å [NiO₆ octahedron]", "Te": "6 O at 1.91 Å [TeO₆ octahedron]", "O": "1 Te at 1.91 Å, 1 Ni at 2.05 Å (Te–O–Ni 180°) and 4 Sr at 2.80 Å"}, "shortest_distances_of_other_pairs_Å": {"Sr–Ni": 3.43, "Sr–Sr": 3.96}, "lowest_mixture_of_other_formulas": [{"formula": "Sr3TeO6", "space_group": "P-1", "share_of_atoms": 0.5, "formation_energy_eV_per_atom": -2.647, "structure_is_from": "the Materials Project"}, {"formula": "SrNi2TeO6", "space_group": "C2/m", "share_of_atoms": 0.5, "formation_energy_eV_per_atom": -1.751, "structure_is_from": "our own calculations"}], "energy_above_that_mixture_meV_per_atom": -18}, "measured": ["Measured on Sr2NiTeO6 (C2/m): band gap 3.71 eV (powder, 298 K, diffuse reflectance).", "Measured on Sr2NiTeO6 (C2/m): band gap 3.97 eV (powder, diffuse reflectance).", "Measured on Sr2NiTeO6 (monoclinic distorted perovskite, C2/m): density 6.15 g/cm³ (X-ray density, X-ray diffraction).", "Measured on Sr2NiTeO6 (C2/m): optical gap 3.97 eV (at room temperature, by diffuse reflectance, on a powder).", "Measured on Sr2NiTeO6 (C2/m): volume 12.33 Å³/atom (diffraction).", "Measured on Sr2NiTeO6 (C2/m): volume 12.34 Å³/atom (diffraction)."], "notes_on_the_results": {"notes": ["Through its 12 O, Sr shares faces with 6 Sr, 4 Ni and 4 Te, and corners with 12 Sr. Through its 6 O, Ni shares faces with 8 Sr, and corners with 6 Te. Through its 6 O, Te shares faces with 8 Sr, and corners with 6 Ni.", "The crystal lies 10 meV per atom above another structure of this formula, one from the Materials Project in space group C2/m. That structure has a formation energy of −2.228 eV per atom and 12.4 Å³ per atom, and is listed with 10 atoms in its primitive cell. On its own mesh of k-points, that structure's gap is 3.0 eV in r²SCAN+U (a full calculation may find another magnetic order, and a gap that differs by about 1 eV). The Materials Project or the COD lists a sample in that space group.", "Occupations of the d shells' natural orbitals, out of 1 for each spin, with U = 2.4 eV on Ni: Ni, majority 1.00 × 3, 0.99 × 2 and minority 1.00 × 3, 0.13, 0.12."]}, "run_times": {"relaxation_and_ground_state": ["The learned potential PET-OMat, first guess at the structure, which DFT may not use (10 atoms): 10 s on 4 vCPUs (AMD EPYC).", "r²SCAN+U single point, 7 runs: from 7 s (10 atoms, 4×4×4 k-mesh, spin-polarised) to 15 s (20 atoms, 32 k-points, spin-polarised, light settings) on 4 vCPUs, summing to 73 s.", "r²SCAN+U single point (20 atoms, 150 k-points, spin-polarised): 8 s on 16 vCPUs (AMD EPYC).", "r²SCAN+U relaxation (10 atoms, 4×4×4 k-mesh, spin-polarised, 5 steps): 12 s on 4 vCPUs (Intel Xeon).", "r²SCAN+U relaxation (20 atoms, 36 k-points, spin-polarised, 5 steps): 9 s on 16 vCPUs (AMD EPYC).", "r²SCAN+U single point with band energies, 3 runs (20 atoms, 150 k-points, spin-polarised): from 8 s (bands at 5 k-points) to 16 s (bands at 46 k-points) on 16 vCPUs (AMD EPYC), summing to 36 s.", "r²SCAN+U single point with band energies (20 atoms, 36 k-points, bands at 10 k-points, spin-polarised): 43 s on 4 vCPUs (Intel Xeon).", "r²SCAN+U+SOC single point with band energies (20 atoms, 36 k-points, bands at 10 k-points): 75 s on 16 vCPUs (AMD EPYC).", "Together these used 43 vCPU-minutes."]}}